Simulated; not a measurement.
{"series": "Competing phases: rock-salt BaO with 4 M for Ba in 16 formula units, with its cations in a quasi-random order, stress-free", "what_changes": "M", "about": "These values are gathered from the members' own records, and the series may have further members that aren't given here. A pair of members is compared in the methods that have both. The methods disagree on it if two put it in opposite orders, each by more than any stated margin, and it's otherwise too close to tell if one is within that margin. Signs are counted likewise. A percentage is null where the mean size is within the margin. Agreement between methods doesn't show that they're right.", "quantities": [{"quantity": "its energy over the compounds into which it could split, in meV per formula unit", "methods_and_checks": ["DFT in VASP at 0 K, in small ordered cells, from structures that the learned potential PET-MAD proposed. Each functional has its own relaxations, but for HSE06, which is on the r²SCAN+rVV10 structures. For such cells it has no check against measurements. A doped cell is one arrangement in one shape of cell, either of which can decide the sign of a change."], "members": [{"member": "Ca", "r²SCAN+rVV10": 149.4, "PBEsol": 130.4, "LDA": 139.6, "HSE06": 143.2}, {"member": "Mg", "note": "From some starts the learned potential relaxed the rock-salt cell into another structure, which it put about 74 meV per formula unit lower, so that cell is probably only metastable. The rock-salt cell is partly rebuilt, since its framework has 4 bonds that the ideal phase lacks. The rock-salt cell is far from the ideal phase, since no element of its cations has a mean coordination of over 4.7.", "r²SCAN+rVV10": 326.6, "PBEsol": 267.5, "LDA": 293.1, "HSE06": 282.1}], "agreement": {"margin": 1.5, "all methods": {"on_each_member's_sign": {"agree": 2, "disagree": 0}, "on_each_pair's_order": {"agree": 1, "disagree": 0}}, "PBEsol against r²SCAN+rVV10": {"on_each_member's_sign": {"agree": 2, "disagree": 0}, "on_each_pair's_order": {"agree": 1, "disagree": 0}, "mean_difference": -39.1, "mean_absolute_difference_as_percent_of_the_mean_size": 16.4, "mean_absolute_difference_in_changes_between_members_as_percent_of_their_mean_size": 22.6}, "LDA against r²SCAN+rVV10": {"on_each_member's_sign": {"agree": 2, "disagree": 0}, "on_each_pair's_order": {"agree": 1, "disagree": 0}, "mean_difference": -21.7, "mean_absolute_difference_as_percent_of_the_mean_size": 9.1, "mean_absolute_difference_in_changes_between_members_as_percent_of_their_mean_size": 13.4}, "HSE06 against r²SCAN+rVV10": {"on_each_member's_sign": {"agree": 2, "disagree": 0}, "on_each_pair's_order": {"agree": 1, "disagree": 0}, "mean_difference": -25.4, "mean_absolute_difference_as_percent_of_the_mean_size": 10.7, "mean_absolute_difference_in_changes_between_members_as_percent_of_their_mean_size": 21.6}}}]}